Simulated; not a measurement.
{"formula": "Rb4K2Fe2O5", "space_group": "C2/m", "property": "electric field gradients and quadrupole couplings", "method": {"name": "r²SCAN+U (U = 2.5 eV on Fe)", "program": "dft", "known_error": "In our tests on 74 crystals, none a known magnet or with a U, 83 quadrupole couplings lay typically 10% from the measured ones, but small ones can be far off, and in four salts with nearly degenerate d orbitals Fe's Mössbauer splittings were mostly 1.6 to 3 times too large."}, "notes": ["The gradients are for atoms at rest. Vzz is the tensor's principal value of largest size. A coupling is the size of eQVzz/h, for the isotope's tabulated quadrupole moment Q (Stone, IAEA, INDC(NDS)-0833, 2021). A site's number counts its element's sites in the structure's order.", "The gradients are those of the magnetic state, whose order, uneven filling of the orbitals or slight distortion can give a site a gradient or an asymmetry that the structure's symmetry forbids. Where it makes a site's atoms differ, the largest is given. An NQR line leaves out the hyperfine field of that order, which would split it.", "The remaining notes are on the crystal's structure and ground state.", "In our tests on oxides, the gap in r²SCAN with a U missed measured ones by 0.5 eV on average, and was about as often too wide as too narrow.", "r²SCAN+U can choose the wrong magnetic order, or give one to a crystal that really has none."], "caution": "The crystal's structure or ground state is in some doubt; see the notes after the results.", "structure": {"cell": {"a": 6.903, "b": 11.776, "c": 6.854, "beta": 90.56}, "sites": [["Rb", "4g", 0, 0.2421, 0], ["Rb", "4i", 0.3336, 0, 0.6815], ["K", "4h", 0, 0.2213, 0.5], ["Fe", "4i", 0.1978, 0, 0.195], ["O", "2a", 0, 0, 0], ["O", "8j", 0.2048, 0.3626, 0.712]], "relaxed_in": "r²SCAN+U (U = 2.5 eV on Fe)", "starting_structure": "a calculated one from the Open Quantum Materials Database"}, "values": {"sites": {"Rb1": {"Vzz_1e21_V_per_m2": 5.19, "asymmetry": 0.57, "isotope": "87Rb", "quadrupole_coupling_size_MHz": 16.8, "highest_NQR_line_MHz": 8.82}, "Rb2": {"Vzz_1e21_V_per_m2": 5.5, "asymmetry": 0.25, "isotope": "87Rb", "quadrupole_coupling_size_MHz": 17.7, "highest_NQR_line_MHz": 8.96}, "K": {"Vzz_1e21_V_per_m2": -2.14, "asymmetry": 0.55, "Vzz_axis": "at 71° to its shortest bond (to O)", "isotope": "39K", "quadrupole_coupling_size_MHz": 3.13, "highest_NQR_line_MHz": 1.64}, "Fe": {"Vzz_1e21_V_per_m2": 6.92, "asymmetry": 0.62}, "O1": {"Vzz_1e21_V_per_m2": -4.0, "asymmetry": 0.76, "isotope": "17O", "quadrupole_coupling_size_MHz": 2.48, "highest_NQR_line_MHz": 0.682}, "O2": {"Vzz_1e21_V_per_m2": 1.64, "asymmetry": 0.51, "isotope": "17O", "quadrupole_coupling_size_MHz": 1.01, "highest_NQR_line_MHz": 0.29}}}, "ground_state": {"method": "r²SCAN+U", "program": "dft", "energy_above_hull_meV_per_atom": 0, "magnetic_order": "antiferromagnetic"}, "notes_on_the_results": {"notes": ["The remaining notes are on the crystal's structure and ground state.", "The electrons with a U may settle in several states, and this is the lowest that a search found in this cell."]}, "run_times": {"this_property": ["r²SCAN+U single point with electric field gradients (26 atoms, 64 k-points, spin-polarised): 35 s on 16 vCPUs (AMD EPYC)."]}}